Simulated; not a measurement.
{"formula": "Cs3LiTh3Te8", "space_group": "R-3m", "property": "Bader charges", "method": {"name": "r²SCAN+rVV10, with Bader's analysis of the density", "program": "our DFT code", "known_error": "In our tests on over 100 crystals, our DFT code's and VASP's mean charges of an element differed by 0.01 e in the median, and by about 0.3 e at most, in perchlorates, where our DFT code's match a calculation with all the electrons."}, "notes": ["A Bader charge is not an oxidation state: in a salt it's usually smaller, and in an alloy it also counts how the atoms share the space.", "Our own script averages the atoms' charges, and gives any maximum of the density on a bond between two like atoms of a non-metal or metalloid to those atoms.", "The values leave out spin–orbit coupling.", "The remaining notes are on the crystal's structure and ground state.", "The gap in r²SCAN+rVV10 is typically 20 to 30% too narrow, by our tests."], "values": {"mean_charges_e": {"Cs": 0.78, "Li": 0.91, "Th": 2.06, "Te": -1.18}, "mean_basin_volumes_Å3": {"Cs": 41.1, "Li": 4.7, "Th": 24.1, "Te": 52.0}}, "structure": {"cell": {"a": 9.112, "c": 26.836}, "sites": [["Cs", "9d", 0.5, 0, 0.5], ["Li", "3a", 0, 0, 0], ["Th", "9e", 0.5, 0, 0], ["Te", "6c", 0, 0, 0.2666], ["Te", "18h", 0.1631, 0.8369, 0.6032]], "relaxed_in": "r²SCAN+rVV10", "starting_structure": "a calculated one from the Alexandria database"}, "ground_state": {"method": "r²SCAN+rVV10", "program": "our DFT code", "energy_above_hull_meV_per_atom": 74, "magnetic_order": "none"}, "notes_on_the_results": {"notes": ["The basins leave out 4% of the cell, where the density is under 0.001 electrons per bohr³."]}, "run_times": {"this_property": ["Our DFT code, r²SCAN+rVV10 single point with Bader charges (15 atoms, 4×4×4 k-mesh): 32 s on 4 vCPUs (AMD EPYC)."]}}